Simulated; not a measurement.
{"formula": "Hf2Mn2Si2C", "space_group": "C2/m", "property": "magnetic ground state among collinear orders", "method": {"name": "r²SCAN", "program": "dft", "known_error": "On metals of V to Ni other than oxides and halides in our tests, it told rightly whether a magnet has a net moment or is an antiferromagnet in 82 of 96, made strong magnets' net moments 14% too large on average, and gave moments to 13 of 22 that have no magnetic order. Its competing phases and elements may have used any of our builds. Put on one zero, their energies agreed within 0.13 meV per atom in nine of ten, but about one magnetic run in fifty ended in another state."}, "notes": ["The moments are spins alone, and a site's is that within a sphere whose radius is about 0.4 of its atom's shortest bond.", "The values with spin–orbit coupling rest on a further run, with no atom moved and the spins started along c. All the others leave it out.", "Plain r²SCAN's moments in the antiferromagnetic metals that we tested were about right where the measured ones are large, but 1 to 2 μB too high where those are about 2 μB or less. Plain r²SCAN also gives moments, small or large, to many metals that have no magnetic order."], "caution": "Some of these results are doubtful; see the notes after them.", "structure": {"cell": {"a": 10.159, "b": 3.589, "c": 6.458, "beta": 125.12}, "sites": [["Hf", "4i", 0.4353, 0, 0.7109], ["Mn", "4i", 0.2075, 0, 0.0942], ["Si", "4i", 0.1406, 0, 0.6686], ["C", "2a", 0, 0, 0]], "relaxed_in": "r²SCAN", "starting_structure": "a calculated one from the Alexandria database"}, "values": {"magnetic_order": "antiferromagnetic", "kind_of_order_is_decided_in_this_method": true, "net_moment_μB_per_formula_unit": 0.0, "site_moments_μB": {"Mn": [1.62, -1.62], "Si": [0.04, -0.04]}, "with_spin_orbit": {"sizes_of_spin_moments_μB": {"Mn": 1.61}}, "without_it_on_the_same_k_points": {"sizes_of_spin_moments_μB": {"Mn": 1.62}}, "list_of_orders": [{"order": "the ground state's order (spins opposed in none of the Mn–Mn pairs at 2.56 Å, all at 3.62 Å, all at 5.18 Å and none at 5.22 Å)", "energy_meV_per_magnetic_atom": -45}, {"order": "spins opposed in none of the Mn–Mn pairs at 2.56 Å, all at 3.62 Å, none at 5.18 Å and all at 5.22 Å", "energy_meV_per_magnetic_atom": -41}, {"order": "spins opposed in none of the Mn–Mn pairs at 2.56 Å, none at 3.62 Å, all at 5.18 Å and all at 5.22 Å", "energy_meV_per_magnetic_atom": -4.9}, {"order": "parallel spins", "energy_meV_per_magnetic_atom": 0}, {"order": "spins opposed in all of the Mn–Mn pairs at 2.56 Å, all at 3.62 Å, all at 5.18 Å and all at 5.22 Å", "energy_meV_per_magnetic_atom": 40}]}, "ground_state": {"method": "r²SCAN", "program": "dft", "energy_above_hull_meV_per_atom": 118}, "notes_on_the_results": {"notes": ["By their coarse meshes of k-points, the list's energies can be several meV off.", "Spins are parallel out to 3.59 Å, and opposed in all of the Mn–Mn pairs at 3.65 Å and in all at 5.12 Å.", "This is the lowest state found from 18 collinear starts. The list's distances and energies, per Mn, are from rougher runs with fewer k-points, on the structure relaxed from parallel spins. With the two compared states relaxed and with the full k-points, this state lies 56 meV per Mn below parallel spins. The list leaves out further states, from +13.1 up."]}}